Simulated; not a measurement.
{"formula": "AgB4O6F", "space_group": "C2", "property": "relaxed structure and formation energy", "method": {"name": "r²SCAN", "program": "dft", "known_error": "On layered and molecular crystals in our tests, it missed measured formation enthalpies by 0.09 eV per atom on average, and without dispersion forces made volumes 4% too large. Its competing phases and elements may have used any of our builds. Put on one zero, their energies agreed within 0.13 meV per atom in nine of ten, but about one magnetic run in fifty ended in another state."}, "notes": ["The hull is built from a list of measured and predicted phases of these elements, in the same method. Most of those were relaxed by a learned potential and then loosely by DFT, which in a few left the potential's cell as it was.", "In our tests the cohesive energies of 22 transition metals missed by 0.4 eV per atom on average, and a compound carries its elements' errors in proportion.", "A label such as B1 counts that element's sites, in the structure's order.", "The formation energy is relative to fcc Ag, α-rhombohedral B, O₂ molecules and F₂ molecules.", "Our list of phases has no other structure of this formula, so none was compared.", "r²SCAN puts Cu's and Ag's filled d levels too high, so such a compound's gap is typically 0.8 to 1.5 eV too narrow, and can close."], "structure": {"cell": {"a": 11.402, "b": 6.558, "c": 7.847, "beta": 109.31}, "sites": [["Ag", "4c", 0.1473, 0, 0.2229], ["B", "4c", 0.0604, 0.3124, 0.8246], ["B", "4c", 0.0968, 0.6654, 0.7868], ["B", "4c", 0.12, 0.5416, 0.2919], ["B", "4c", 0.1935, 0.0142, 0.8103], ["O", "4c", 0.0259, 0.7049, 0.2621], ["O", "4c", 0.0622, 0.3484, 0.2103], ["O", "4c", 0.0995, 0.1132, 0.8526], ["O", "4c", 0.1419, 0.468, 0.8283], ["O", "4c", 0.1873, 0.8058, 0.7982], ["O", "4c", 0.2127, 0.617, 0.2182], ["F", "4c", 0.1742, 0.5094, 0.4796]], "relaxed_in": "r²SCAN", "before_relaxation": {"source": "a guess, made by putting other elements into another crystal's structure, and relaxing or resizing it with learned potentials", "space_group": "C2", "cell": {"a": 11.499, "b": 6.578, "c": 8.071, "beta": 113.34}, "sites": [["Ag", "4c", 0.1501, 0, 0.2064], ["B", "4c", 0.0537, 0.3111, 0.815], ["B", "4c", 0.0908, 0.6652, 0.7903], ["B", "4c", 0.1276, 0.5458, 0.2815], ["B", "4c", 0.1883, 0.0121, 0.8124], ["O", "4c", 0.0308, 0.7077, 0.2411], ["O", "4c", 0.0678, 0.349, 0.2104], ["O", "4c", 0.0937, 0.1125, 0.8446], ["O", "4c", 0.1335, 0.465, 0.8102], ["O", "4c", 0.1823, 0.8039, 0.8027], ["O", "4c", 0.2154, 0.6134, 0.2041], ["F", "4c", 0.191, 0.5304, 0.4703]]}}, "values": {"formation_energy_eV_per_atom": -2.341, "energy_above_hull_meV_per_atom": 1, "cohesive_energy_eV_per_atom": 6.14, "band_gap_eV": 4.01, "gap_is_direct": true, "least_direct_gap_eV": 4.01, "density_g_per_cm3": 3.19, "volume_Å3_per_atom": 11.54, "magnetic_order": "none", "dimensions_of_bonding": 2, "is_polar": true, "nearest_neighbours_Å": {"B–O": 1.34, "B–F": 1.41, "Ag–O": 2.46}, "neighbours": {"Ag": "7 O at 2.46 to 2.87 Å and 1 F at 2.54 Å", "B1, B2 and B4": "3 O at 1.34 to 1.39 Å", "B3": "1 F at 1.41 Å and 3 O (1 at 1.45, 1 at 1.47 and 1 at 1.48 Å)", "O1, O2, O4 and O6": "2 B at 1.34 to 1.48 Å (119 to 128° apart) and 1 Ag at 2.46 to 2.62 Å", "O3": "2 B at 1.37 and 1.38 Å (130° apart) and 2 Ag at 2.78 and 2.87 Å", "O5": "2 B at 1.36 and 1.37 Å (134° apart) and 1 Ag at 2.80 Å", "F": "1 B at 1.41 Å and 1 Ag at 2.54 Å (B–F–Ag 155°)"}, "shortest_distances_of_other_pairs_Å": {"Ag–B": 3.06, "Ag–Ag": 3.97}, "lowest_mixture_of_other_formulas": [{"formula": "AgB3O5", "space_group": "Pna2_1", "share_of_atoms": 0.562, "formation_energy_eV_per_atom": -2.19, "structure_is_by_analogy": true}, {"formula": "B2O3", "space_group": "P3_121", "share_of_atoms": 0.312, "formation_energy_eV_per_atom": -2.544, "structure_is_from": "the Materials Project"}, {"formula": "AgBF4", "space_group": "Pnma", "share_of_atoms": 0.125, "formation_energy_eV_per_atom": -2.519, "structure_is_from": "the Materials Project"}], "energy_above_that_mixture_meV_per_atom": 1}, "notes_on_the_results": {"notes": ["DFT reaches this structure both by itself and after a learned potential has taken the relaxation's first steps. No distortion of lower symmetry was looked for, except any that an order of spins or orbitals brings, so the crystal may be unstable against one.", "Through its 7 O and 1 F, Ag shares edges with 1 Ag and 3 B, and corners with 9 B. Through its 3 O and 0 to 1 F, each B shares an edge with 0 to 1 Ag, and corners with 1 to 4 Ag and 3 B (B–O–B 119 to 134°).", "The strongest bonds, judged by their lengths, form layers, and the shortest contact between those is B–O at 2.85 Å.", "No moments survive from a start with parallel spins.", "The band gap is direct, at Γ."]}, "run_times": {"relaxation_and_ground_state": ["The learned potential PET-MAD, first guess at the structure, which DFT may not use (24 atoms): 16 s on 4 vCPUs (AMD EPYC).", "r²SCAN single point, 2 runs (24 atoms, 30 k-points, spin-polarised): 17 to 28 s each on 4 vCPUs (AMD EPYC).", "r²SCAN relaxation, 4 runs (24 atoms): from 10 s (3×3×3 k-mesh, 6 steps) to 15 s (30 k-points, 9 steps) on 16 vCPUs (AMD EPYC), summing to 52 s.", "r²SCAN single point with band energies (24 atoms, 30 k-points, bands at 99 k-points): 19 s on 16 vCPUs (AMD EPYC).", "r²SCAN single point with band energies (24 atoms, 30 k-points, bands at 21 k-points): 32 s on 4 vCPUs (AMD EPYC).", "Together these used 25 vCPU-minutes."]}}